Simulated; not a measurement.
{"formula": "CaSiO3", "space_group": "Imma", "property": "spin–orbit splittings at the band edges", "method": {"name": "r²SCAN with spin–orbit coupling", "program": "dft", "known_error": "In our tests on 11 semiconductors with no atom heavier than tellurium, r²SCAN's split-off energies were typically 5% under the measured ones (in Carrier and Wei, arXiv:cond-mat/0403409), while its gaps are usually too narrow, and its spin splittings have had only one test against measurement (Sakano et al., arXiv:1205.3005)."}, "notes": ["The bands, and so the gap, were made self-consistent with spin–orbit coupling, with no atom moved.", "The crystal has an inversion, which with time reversal keeps every level twofold, so no band's spins are split.", "The remaining notes are on the crystal's structure and ground state.", "The gap in r²SCAN is typically 20 to 30% too narrow, by our tests."], "caution": "The crystal's structure or ground state is in some doubt; see the notes after the results.", "values": {"r²SCAN_gap_without_the_coupling_eV": 5.02, "r²SCAN_gap_with_the_coupling_eV": 5.02, "valence_top_at": "Γ", "conduction_bottom_at": "Γ", "valence_spin_splitting_meV": 0, "valence_spin_splitting_coefficient_α_eV_Å": 0, "conduction_spin_splitting_meV": 0, "conduction_spin_splitting_coefficient_α_eV_Å": 0}, "structure": {"cell": {"a": 5.051, "b": 7.124, "c": 5.062}, "sites": [["Ca", "4e", 0, 0.25, 0.5005], ["Si", "4a", 0, 0, 0], ["O", "4e", 0, 0.25, 0.0295], ["O", "8g", 0.25, 0.515, 0.25]], "relaxed_in": "r²SCAN", "starting_structure": "a guess, made by putting other elements into a known structure and scaling its cell"}, "ground_state": {"method": "r²SCAN", "program": "dft", "energy_above_hull_meV_per_atom": 194, "magnetic_order": "none"}, "notes_on_the_results": {"notes": ["Without the coupling, the valence edge at Γ has three levels within 194 meV. With it, the second pair of levels there lies 72 meV lower than the first, and the third 196 meV lower. The closest fit to one threefold level has a split-off energy of 20 meV. That doesn't count as a value, since unrelated levels can fit so small an energy by chance.", "Without the coupling, the conduction edge isn't a threefold level that lies clear of the other bands, so it gets no split-off energy.", "The remaining notes are on the crystal's structure and ground state.", "The crystal's relaxation began in space group Pnma with 20 atoms in the primitive cell, and ended within 0.03 Å of the higher symmetry of space group Imma.", "The crystal lies 194 meV per atom above another structure of this formula, a measured one (COD 9005777) in space group P-1."]}, "run_times": {"this_property": ["r²SCAN+SOC single point with band energies (10 atoms, 5×5×5 k-mesh, with a search for the band edges): 28 s on 16 vCPUs (Intel Xeon)."]}}